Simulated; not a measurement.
{"material": "amorphous SiO₂/largely crystalline HfO₂ with an oxide layer of 50% Be and 50% Zr", "family": "dipole layers between amorphous silica and largely crystalline hafnia", "design": {"dopant": "Zr", "codopant": "Be", "share": 50}, "added_cations_1e14_per_cm2": {"Be": 3.63, "Zr": 3.63}, "method": "Learned potentials made this structure. NEP89 quenched the two films, and PET-MAD relaxed them, and then, with every mass set to 25 u, melted the middle of the stack at 5000 K, held it at 3200 K for 4.5 ps, cooled it to 1400 K in 9 ps and then to 100 K, and relaxed it. r²SCAN at 500 eV (PAW, Γ point, dipole correction) then relaxed it for up to 12 steps, towards 0.12 eV/Å. Atoms tagged 0 stayed where the potentials put them, and those tagged 2 moved as one body. The undoped stacks' and crystalline oxides' values were calculated beforehand in the DFT code, with the same PAW files. A threshold shift is the vacuum step of a blank, which is the same stack with a layer of HfO₂, less this stack's.", "check_against_measurements": "This method missed its check: for six elements, differences between mean shifts were 0.32 V off, where 0.25 was allowed and predicting no change gives 0.44. That supports a large change's direction, and not its size. The other quantities are unchecked. No measured shift was compared for Be. No measured shift was compared for Zr.", "limits": "There is no silicon channel, gate metal or fixed charge, and the layer was put at the interface by hand. The potentials have no explicit long-range electrostatics. PET-MAD's energies favour large dipoles more than r²SCAN's do, so it probably exaggerates differences between layers. The slab's free faces can set its gap. The melt's height is fixed by an assumed volume for each oxide, which the added thickness mostly repeats.", "note": "This is one small glass. Its step scatters from glass to glass by 0.6 to 1.2 V, depending on the layer, so only the mean of many is a prediction. A state's shares are as the DFT code divides it among the atoms, and another division would give other shares.", "zero_of_the_shifts": "The blank only adds HfO₂ to HfO₂, which should shift nothing, yet its vacuum step lies 0.26 ± 0.05 V from that of the stack with no layer, for an unknown cause. So the zero of these shifts is unsure by about that much, and those from the blank were mostly more negative than the measured ones.", "threshold_shift_of_all_cells_V": {"mean": 0.034, "standard_error": 0.067, "cells": 128, "mean_from_the_stack_with_no_layer": 0.299}, "r2SCAN": {"vacuum_step_hafnia_less_silica_eV": -2.848, "slab_gap_eV": 3.232, "highest_filled_state_shares": {"Si": 0.03, "O": 0.94, "Hf": 0.0, "Be": 0.03, "Zr": 0.0}, "lowest_empty_state_shares": {"Si": 0.0, "O": 0.4, "Hf": 0.6, "Be": 0.0, "Zr": 0.0}, "threshold_shift_V": 1.007, "largest_force_left_eV_per_angstrom": 0.05, "dopants": {"Be": {"effective_coordination_number": 2.85, "oxygen_bond_angstrom": 1.554, "share_of_its_oxygens_on_Si": 0.45, "share_of_its_oxygens_on_Hf": 0.55}, "Zr": {"effective_coordination_number": 5.08, "oxygen_bond_angstrom": 2.088, "share_of_its_oxygens_on_Si": 0.17, "share_of_its_oxygens_on_Hf": 0.72}}, "Si_O_Si_bridges": 41, "oxygens_on_one_Si": 14, "O_O_bonds": 0}, "structure_from_the_learned_potentials": {"cell_angstrom": [10.5, 10.5, 28.0], "elements": "Si O O O O Si Si O O O Si O Si O O Si Si O Si Si O O O O O O O Si O O Si O O O O O O O Si O Si Si O O Si O Si O O O O Si O O O O Si O O O Si O O Si O O Si O O Si Si Si O O O O Hf O O Hf Hf O O O O O Hf O O O O O Hf O O O Hf O O O O O O Hf O O Hf Hf Hf O O O O O Hf O O Hf Hf Hf O O Hf O O Hf O O O O Hf Hf O O Hf O Hf O Hf Hf O Hf Hf O O O O Be Be O Zr O Zr O O Be Zr Zr O Be O O O O", "tags": "11111010010010001101010101001101001111001001101010010010000111100101101111211121121112111212112221221111212212122111111222222121212211222212222211111111111111111111", "positions_angstrom": [[8.928, 1.644, 12.429], [4.941, 8.525, 13.663], [2.972, 8.482, 10.583], [8.98, 0.005, 12.188], [6.109, 2.671, 15.354], [1.683, 9.349, 5.763], [9.108, 7.097, 9.419], [3.358, 4.165, 8.359], [4.925, 0.256, 5.521], [8.589, 8.547, 10.008], [9.61, 0.079, 5.948], [5.833, 0.377, 7.988], [3.093, 1.772, 11.145], [0.012, 7.313, 8.64], [5.95, 8.423, 5.192], [5.747, 9.278, 8.258], [7.938, 1.991, 9.853], [2.326, 7.891, 14.211], [7.364, 8.308, 6.036], [7.036, 3.648, 11.973], [2.105, 6.207, 7.607], [0.467, 4.763, 12.376], [8.967, 1.576, 5.77], [9.221, 2.189, 10.871], [4.511, 8.769, 7.312], [5.43, 8.68, 9.717], [7.072, 8.589, 7.619], [4.584, 9.181, 5.718], [7.464, 0.43, 10.149], [2.572, 0.34, 11.679], [1.116, 0.447, 8.068], [5.713, 4.361, 12.667], [8.209, 4.13, 6.46], [3.106, 8.949, 5.04], [2.207, 2.535, 14.151], [3.201, 4.741, 12.502], [6.91, 3.188, 10.387], [7.02, 8.876, 12.034], [8.014, 2.541, 6.692], [8.266, 6.064, 8.36], [7.451, 9.51, 17.983], [0.682, 6.831, 7.235], [0.907, 7.991, 6.157], [0.797, 8.955, 11.958], [6.504, 8.765, 13.576], [1.533, 2.036, 8.053], [8.034, 9.687, 11.074], [8.243, 2.182, 8.264], [1.766, 5.267, 10.226], [2.145, 10.183, 7.075], [6.48, 2.259, 6.284], [1.854, 9.595, 10.906], [10.131, 0.107, 7.505], [10.202, 5.732, 6.579], [7.385, 2.232, 12.712], [7.892, 6.78, 5.866], [8.597, 5.654, 6.81], [3.987, 2.076, 7.093], [8.492, 9.428, 5.628], [9.502, 6.287, 10.748], [1.847, 4.409, 11.612], [3.927, 6.466, 9.264], [8.26, 4.688, 12.244], [5.31, 1.259, 6.725], [0.48, 10.253, 5.069], [3.568, 1.764, 9.599], [3.064, 2.584, 8.292], [1.211, 10.262, 9.549], [4.893, 6.771, 11.564], [2.675, 5.5, 8.926], [4.324, 7.613, 10.334], [9.583, 5.602, 12.18], [2.235, 8.234, 17.656], [3.41, 2.825, 19.139], [1.966, 9.247, 21.146], [10.016, 7.919, 15.826], [5.716, 0.667, 15.48], [0.847, 10.105, 15.103], [8.964, 9.247, 21.145], [4.282, 3.14, 13.781], [1.83, 6.66, 18.829], [3.716, 8.92, 22.959], [7.304, 10.456, 19.315], [1.776, 5.329, 17.347], [0.206, 0.096, 19.204], [1.962, 1.274, 20.945], [0.117, 4.004, 17.377], [9.21, 5.478, 17.205], [4.828, 7.86, 18.259], [5.465, 3.995, 21.145], [8.38, 4.399, 14.967], [8.966, 3.998, 21.148], [5.682, 6.119, 18.447], [7.129, 2.392, 18.478], [3.715, 1.228, 22.899], [0.214, 6.48, 22.909], [3.717, 10.359, 21.428], [5.346, 4.002, 17.811], [7.216, 6.478, 22.904], [1.966, 3.998, 21.143], [0.02, 7.852, 18.674], [9.068, 2.677, 17.012], [3.738, 0.156, 19.33], [5.199, 1.927, 18.917], [0.218, 3.669, 22.958], [7.64, 7.937, 18.286], [5.465, 7.774, 22.535], [0.214, 10.361, 21.429], [3.354, 4.064, 17.428], [7.214, 3.669, 22.96], [0.408, 4.078, 15.338], [0.214, 8.922, 22.958], [8.963, 1.275, 20.948], [1.946, 0.144, 17.321], [3.926, 9.473, 17.639], [3.674, 5.552, 19.064], [9.782, 2.257, 13.624], [8.969, 1.427, 18.724], [8.991, 6.548, 18.889], [8.964, 7.775, 22.535], [8.966, 6.526, 20.951], [3.717, 6.478, 22.907], [5.465, 2.523, 22.534], [5.463, 1.274, 20.948], [0.215, 1.228, 22.901], [1.833, 1.462, 18.859], [7.213, 8.92, 22.959], [9.695, 6.66, 13.453], [5.463, 6.522, 20.951], [0.205, 5.34, 19.319], [8.965, 2.523, 22.534], [1.964, 7.776, 22.538], [1.888, 2.627, 17.01], [7.321, 5.377, 19.353], [0.216, 5.113, 21.435], [5.466, 9.245, 21.142], [3.716, 5.112, 21.433], [7.216, 1.227, 22.905], [0.353, 9.241, 17.204], [7.216, 5.11, 21.433], [1.964, 6.526, 20.954], [1.965, 2.523, 22.53], [7.216, 10.361, 21.431], [3.715, 3.669, 22.958], [0.156, 2.642, 18.978], [3.414, 4.241, 15.414], [4.314, 2.251, 12.034], [4.615, 5.451, 12.153], [3.687, 8.588, 14.428], [8.865, 10.198, 17.402], [2.367, 0.913, 15.375], [4.502, 1.244, 17.173], [7.225, 3.769, 16.636], [4.185, 1.195, 14.378], [1.867, 2.849, 11.227], [9.669, 3.477, 14.547], [8.536, 6.435, 15.296], [0.567, 8.403, 13.866], [6.162, 9.826, 17.07], [1.875, 3.795, 14.959], [3.766, 9.681, 15.635], [6.708, 5.796, 16.654], [6.906, 10.163, 14.33], [7.276, 7.569, 14.384]]}, "structure_after_r2SCAN": {"cell_angstrom": [10.5, 10.5, 28.0], "elements": "Si O O O O Si Si O O O Si O Si O O Si Si O Si Si O O O O O O O Si O O Si O O O O O O O Si O Si Si O O Si O Si O O O O Si O O O O Si O O O Si O O Si O O Si O O Si Si Si O O O O Hf O O Hf Hf O O O O O Hf O O O O O Hf O O O Hf O O O O O O Hf O O Hf Hf Hf O O O O O Hf O O Hf Hf Hf O O Hf O O Hf O O O O Hf Hf O O Hf O Hf O Hf Hf O Hf Hf O O O O Be Be O Zr O Zr O O Be Zr Zr O Be O O O O", "tags": "11111010010010001101010101001101001111001001101010010010000111100101101111211121121112111212112221221111212212122111111222222121212211222212222211111111111111111111", "positions_angstrom": [[8.899, 1.578, 12.39], [4.926, 8.563, 13.588], [2.97, 8.463, 10.565], [8.967, -0.054, 12.149], [6.081, 2.569, 15.267], [1.683, 9.349, 5.763], [9.108, 7.082, 9.396], [3.358, 4.165, 8.359], [4.925, 0.256, 5.521], [8.603, 8.529, 9.974], [9.61, 0.079, 5.948], [5.833, 0.377, 7.988], [3.077, 1.724, 11.103], [0.012, 7.313, 8.64], [5.95, 8.423, 5.192], [5.747, 9.278, 8.258], [7.917, 1.953, 9.827], [2.312, 7.776, 14.109], [7.364, 8.308, 6.036], [7.009, 3.59, 11.933], [2.105, 6.207, 7.607], [0.439, 4.682, 12.328], [8.967, 1.576, 5.77], [9.198, 2.146, 10.851], [4.511, 8.769, 7.312], [5.43, 8.669, 9.717], [7.072, 8.589, 7.619], [4.584, 9.181, 5.718], [7.444, 0.394, 10.122], [2.547, 0.306, 11.673], [1.116, 0.447, 8.068], [5.693, 4.318, 12.622], [8.209, 4.13, 6.46], [3.106, 8.949, 5.04], [2.166, 2.49, 14.04], [3.183, 4.696, 12.451], [6.873, 3.135, 10.358], [7.02, 8.808, 11.961], [8.014, 2.541, 6.692], [8.266, 6.064, 8.36], [7.403, 9.401, 17.826], [0.682, 6.831, 7.235], [0.907, 7.991, 6.157], [0.772, 8.905, 11.9], [6.499, 8.721, 13.49], [1.533, 2.036, 8.053], [8.029, 9.649, 11.024], [8.243, 2.182, 8.264], [1.749, 5.262, 10.212], [2.145, 10.183, 7.075], [6.48, 2.259, 6.284], [1.844, 9.566, 10.874], [10.131, 0.107, 7.505], [10.202, 5.732, 6.579], [7.361, 2.179, 12.682], [7.892, 6.78, 5.866], [8.597, 5.654, 6.81], [3.987, 2.076, 7.093], [8.492, 9.428, 5.628], [9.498, 6.255, 10.716], [1.828, 4.363, 11.563], [3.937, 6.446, 9.268], [8.235, 4.628, 12.185], [5.31, 1.259, 6.725], [0.48, 10.253, 5.069], [3.57, 1.717, 9.572], [3.064, 2.584, 8.292], [1.2, 10.252, 9.542], [4.874, 6.755, 11.571], [2.675, 5.5, 8.926], [4.329, 7.6, 10.327], [9.563, 5.526, 12.114], [2.188, 8.159, 17.536], [3.38, 2.719, 19.01], [1.921, 9.132, 20.995], [9.968, 7.802, 15.744], [5.673, 0.566, 15.331], [0.787, 9.982, 14.982], [8.919, 9.132, 20.994], [4.267, 3.095, 13.71], [1.79, 6.573, 18.685], [3.671, 8.806, 22.808], [7.236, 10.346, 19.159], [1.728, 5.244, 17.226], [0.176, -0.021, 19.056], [1.917, 1.159, 20.794], [0.082, 3.909, 17.273], [9.147, 5.353, 17.092], [4.768, 7.748, 18.093], [5.42, 3.88, 20.994], [8.344, 4.304, 14.866], [8.921, 3.884, 20.997], [5.649, 6.023, 18.299], [7.124, 2.318, 18.382], [3.67, 1.113, 22.748], [0.169, 6.365, 22.758], [3.672, 10.245, 21.277], [5.313, 3.902, 17.699], [7.17, 6.364, 22.753], [1.921, 3.884, 20.992], [-0.016, 7.738, 18.539], [9.052, 2.564, 16.876], [3.676, 0.038, 19.193], [5.183, 1.848, 18.785], [0.173, 3.554, 22.807], [7.588, 7.831, 18.152], [5.42, 7.659, 22.384], [0.169, 10.247, 21.278], [3.314, 3.983, 17.316], [7.169, 3.554, 22.809], [0.376, 4.02, 15.242], [0.169, 8.807, 22.807], [8.918, 1.16, 20.797], [1.902, 0.073, 17.162], [3.889, 9.38, 17.49], [3.63, 5.458, 18.936], [9.766, 2.155, 13.594], [8.937, 1.321, 18.571], [8.952, 6.452, 18.746], [8.919, 7.66, 22.384], [8.921, 6.411, 20.8], [3.672, 6.364, 22.756], [5.42, 2.408, 22.383], [5.418, 1.159, 20.797], [0.17, 1.114, 22.75], [1.811, 1.358, 18.711], [7.168, 8.805, 22.808], [9.653, 6.571, 13.394], [5.418, 6.407, 20.8], [0.161, 5.23, 19.182], [8.92, 2.408, 22.383], [1.919, 7.661, 22.388], [1.858, 2.55, 16.894], [7.279, 5.276, 19.212], [0.17, 4.999, 21.285], [5.421, 9.13, 20.992], [3.671, 4.997, 21.282], [7.171, 1.113, 22.754], [0.324, 9.147, 17.072], [7.171, 4.996, 21.282], [1.919, 6.411, 20.803], [1.92, 2.409, 22.38], [7.171, 10.247, 21.28], [3.67, 3.555, 22.808], [0.122, 2.525, 18.856], [3.366, 4.188, 15.32], [4.305, 2.207, 11.985], [4.593, 5.415, 12.113], [3.647, 8.516, 14.318], [8.819, 10.087, 17.27], [2.281, 0.836, 15.21], [4.524, 1.121, 17.074], [7.205, 3.673, 16.524], [4.125, 1.141, 14.294], [1.862, 2.81, 11.165], [9.638, 3.398, 14.468], [8.482, 6.354, 15.197], [0.542, 8.28, 13.766], [6.122, 9.692, 16.897], [1.834, 3.741, 14.843], [3.678, 9.608, 15.51], [6.665, 5.697, 16.523], [6.948, 10.113, 14.233], [7.22, 7.502, 14.308]]}, "run_times": ["melt and quench of 2 cells with the learned potential PET-MAD, 64 runs (164 atoms): 2,131 to 5,766 s each on 4 vCPUs (AMD EPYC, Intel Xeon).", "r²SCAN relaxation, 128 runs (164 atoms): 101 to 643 s each on 16 vCPUs (AMD EPYC, Intel Xeon).", "HSE06 single point, 4 runs (164 atoms): 531 to 794 s each on 16 vCPUs (AMD EPYC, Intel Xeon)."]}